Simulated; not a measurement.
{"formula": "TlZnBe3F9", "space_group": "P-6c2", "property": "band gap", "method": {"name": "HSE06, without phonons or spin–orbit coupling, but for the values that name the coupling", "program": "dft", "known_error": "In our tests on ten halides of Tl or Pb, HSE06 without spin–orbit coupling missed the measured gap by 0.3 eV on average, either way."}, "notes": ["The change that spin–orbit coupling makes to the gap is from HSE06 made self-consistent with it.", "In our tests on five halides of Tl or Pb, HSE06's gap with the coupling was 0.4 to 1.0 eV narrower than the measured one."], "structure": {"cell": {"a": 6.674, "c": 9.661}, "sites": [["Tl", "2a", 0, 0, 0], ["Zn", "2c", "1/3", "2/3", 0], ["Be", "6k", 0.4549, 0.057, 0.25], ["F", "6k", 0.4259, 0.2782, 0.25], ["F", "12l", 0.0818, 0.4203, 0.119]], "relaxed_in": "r²SCAN", "starting_structure": "a guess, made by putting other elements into another crystal's structure, and relaxing or resizing it with learned potentials"}, "values": {"band_gap_eV": 6.46, "gap_type": "indirect", "valence_top_at": "K", "conduction_bottom_at": "Γ", "least_direct_gap_eV": 6.53, "least_direct_gap_at": "Γ", "band_gap_with_spin_orbit_eV": 6.21, "least_direct_gap_with_spin_orbit_eV": 6.29}, "ground_state": {"method": "r²SCAN", "program": "dft", "energy_above_hull_meV_per_atom": 0, "band_gap_eV": 5.64, "band_gap_with_spin_orbit_eV": 5.37, "magnetic_order": "none"}, "run_times": {"this_property": ["HSE06 single point with band energies (28 atoms, 18 k-points, bands at 2 k-points): 31 s on 16 vCPUs (Intel Xeon).", "HSE06 single point (28 atoms, 18 k-points): 18 s on 16 vCPUs (Intel Xeon).", "HSE06+SOC single point (28 atoms, 18 k-points): 3.5 min on 16 vCPUs (Intel Xeon).", "Together these used 69 vCPU-minutes."]}}